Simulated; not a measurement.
{"formula": "La2Hf2O7", "space_group": "Fd-3m", "property": "the optical frequencies, with the atoms that move in each", "method": {"name": "lattice dynamics at Γ, starting from the crystal as relaxed in r²SCAN+D3", "program": "our DFT code", "run_in": "r²SCAN+D3", "as_run": ["Our DFT code calculated the vibrations at Γ by perturbation theory in r²SCAN+D3, for the relaxed crystal."], "in_general": "The harmonic frequencies at the zone centre of the primitive cell are calculated in the ground state's own method and magnetic order, for a metal or an insulator. They leave out the longitudinal shift, anharmonicity and the rest of the zone, so they can't show that a crystal is stable. Against 15 or more crystals' measurements, r²SCAN's and HSE06's highest frequency was typically 2 or 3% off, more if soft. Our DFT code gives the force constants, or VASP the forces on displaced atoms, from which our own scripts take them. The scripts impose the crystal's symmetry and the acoustic sum rule, and find the modes."}, "notes": ["Our DFT code calculated the vibrations at Γ by perturbation theory in r²SCAN+D3, for the relaxed crystal."], "structure": {"origin_choice": 2, "cell": {"a": 10.748}, "sites": [["La", "16c", 0, 0, 0], ["Hf", "16d", 0.5, 0.5, 0.5], ["O", "8a", 0.125, 0.125, 0.125], ["O", "48f", 0.4198, 0.125, 0.125]], "relaxed_in": "r²SCAN+D3", "starting_structure": "a calculated one from the Materials Project"}, "values": {"lowest_optical_vibration_at_Γ_in_cm⁻¹": 55, "highest_vibration_at_Γ_without_the_longitudinal_shift_in_cm⁻¹": 762}, "notes_on_the_results": {"notes": ["Optical vibrations at Γ in cm⁻¹, each with the element that has the largest share of its kinetic energy: 55 (×3, 97% La), 88 (×3, 50% Hf), 89 (×2, 60% La), 106 (×3, 95% Hf), 135 (×3, 84% La), 135 (×2, 45% O), 169 (×3, 58% Hf), 207 (95% Hf), 240 (×3, 98% O), 248 (×3, 100% O), 266 (86% La), 280 (×3, 98% O), 293 (×3, 56% O), 305 (×3, 100% O), 319 (×2, 100% O), 321 (×2, 50% O), 359 (×3, 92% O), 364 (88% O), 395 (×3, 100% O), 494 (100% O), 501 (×3, 96% O), 518 (×3, 100% O), 569 (×3, 99% O), 585 (×3, 100% O), 762 (×3, 100% O). In a polar crystal these are the transverse frequencies.", "Each element's frequency in cm⁻¹, if one of its atoms moved in every primitive cell, all in step, with the other atoms held, as a root mean square over sites and directions: La 147, Hf 175 and O 431. The root mean square of all the frequencies at Γ, with the three acoustic ones as zero, is 358 cm⁻¹."]}, "run_times": {"this_calculation": ["Our DFT code, r²SCAN+D3 DFPT Γ-point phonons with their ground state (22 atoms, 3×3×3 k-mesh): 31 s on 16 vCPUs (AMD EPYC)."]}}